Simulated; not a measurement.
{"formula": "LaTa3O9", "space_group": "C2/m", "property": "self-trapping of a carrier as a small polaron", "of": {"carrier": "electron"}, "method": {"name": "r²SCAN supercell at one k-point, searched from several distortions in PBEsol, with the carrier's self-interaction avoided by taking its energy from an orbital of the distorted, neutral cell and its forces from a run with a twentieth of it", "program": "VASP 6.6.1, with our DFT code for the permittivities", "known_error": "In 34 cases in oxides and halides, of which only three were free holes, it agreed with measurement on whether a carrier traps itself."}, "notes": ["A starting distortion around a single atom was calculated for Ta, and for no other element.", "Only a few of the crystal's bonds and sites were distorted, so a trap elsewhere isn't ruled out.", "The values leave out spin–orbit coupling.", "The remaining notes are on the crystal's structure and ground state.", "The gap in r²SCAN is typically 20 to 30% too narrow, by our tests."], "values": {"trapping_energy_eV": 0.0}, "structure": {"cell": {"a": 16.651, "b": 5.541, "c": 9.689, "beta": 125.02}, "sites": [["La", "4i", 0.1681, 0, 0.0008], ["Ta", "4i", 0.0846, 0, 0.2518], ["Ta", "4i", 0.2473, 0, 0.734], ["Ta", "4i", 0.424, 0, 0.26], ["O", "2a", 0, 0, 0], ["O", "2d", 0, 0.5, 0.5], ["O", "4i", 0.1656, 0, 0.4963], ["O", "4i", 0.3248, 0, 0.0004], ["O", "8j", 0.0091, 0.2406, 0.7673], ["O", "8j", 0.165, 0.2412, 0.233], ["O", "8j", 0.1734, 0.2495, 0.7703]], "relaxed_in": "r²SCAN", "starting_structure": "a calculated one from the Materials Project"}, "ground_state": {"method": "r²SCAN", "program": "our DFT code", "energy_above_hull_meV_per_atom": 16, "magnetic_order": "none"}, "notes_on_the_results": {"notes": ["The supercell has 78 atoms, and its images lie 9.7 Å apart. In that cell, at one mean-value k-point, away from Γ, VASP relaxed four starting distortions with PBEsol, in which none bound the electron, and then the likeliest of them with r²SCAN. In r²SCAN, at that k-point, the undistorted cell's lowest empty orbital is 91% on Ta and 5% on O, counting only what lies within spheres about the atoms, which would miss much of it if it is s-like.", "No self-trapped electron was found. From the likeliest starting structure it spread too far to count as localised in both functionals, even when the forces that it exerts on the atoms were artificially increased. So the trapping energy is given as 0. A large polaron, wider than the cell, isn't ruled out.", "The remaining notes are on the crystal's structure and ground state.", "The crystal lies 16 meV per atom above another structure of this formula, one built by analogy with a form of PrTa₃O₉, in space group P2_1/m.", "Another structure of this formula, a measured one (COD 1540895) in space group Pnma, lies 12 meV per atom below the crystal."]}, "run_times": {"this_property": ["Our DFT code, r²SCAN single point (26 atoms, 36 k-points): 16 s on 4 vCPUs (AMD EPYC).", "Our DFT code, r²SCAN DFPT Γ-point phonons, permittivity and Born charges with their ground state (26 atoms, 36 k-points, further k-points of its own for the field's response): 1.9 min on 16 vCPUs (AMD EPYC).", "Our DFT code, r²SCAN DFPT Γ-point phonons with their ground state (26 atoms, 108 k-points): 2.4 min on 16 vCPUs (AMD EPYC).", "pydefect, finite-size charge corrections, 5 runs: 2 to 3 s each on 4 vCPUs (AMD EPYC), summing to 12 s."]}}